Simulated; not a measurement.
{"formula": "CrFeCoNi", "space_group": "Pm", "property": "magnetic ground state among collinear orders", "method": {"name": "r²SCAN", "program": "dft", "known_error": "On metals of V to Ni other than oxides and halides in our tests, it told rightly whether a magnet has a net moment or is an antiferromagnet in 82 of 96, made strong magnets' net moments 14% too large on average, and gave moments to 13 of 22 that have no magnetic order. Its competing phases and elements may have used any of our builds. Put on one zero, their energies agreed within 0.13 meV per atom in nine of ten, but about one magnetic run in fifty ended in another state."}, "notes": ["The moments are spins alone, and a site's is that within a sphere whose radius is about 0.4 of its atom's shortest bond.", "A label such as Cr1 counts that element's sites, in the structure's order.", "Moments that are too large can reverse the polarisation's sign, as they do in iron.", "r²SCAN puts the magnetic metals Cr, Fe and Co too low in energy beside many of their compounds, so one that has been made can seem unstable, most of all where that element is among its competing phases.", "In our tests r²SCAN made most magnetic metals' net moments too large, a few by over half. A weak moment can be several times too large, and even a large one may not be real."], "caution": "Some of these results are doubtful; see the notes after them.", "values": {"magnetic_order": "ferrimagnetic", "kind_of_order_is_decided_in_this_method": true, "net_moment_μB_per_formula_unit": 1.38, "magnetisation_T": 0.35, "site_moments_μB": {"Cr1": -2.74, "Cr2": -2.75, "Fe1": 2.72, "Fe2": 2.78, "Co1": 1.66, "Co2": 1.46, "Ni1": 0.3, "Ni2": 0.34}, "spin_polarisation_at_fermi_level_percent": -35, "list_of_orders": [{"order": "the ground state's order (spins opposed in none of the Co1–Co2 pairs at 2.45 Å, all of the Co2–Cr1 pairs at 2.46 Å, none of the Co2–Fe1 pairs at 2.48 Å, all of the Co1–Cr1 pairs at 2.49 Å, all of the Cr2–Fe2 pairs at 2.52 Å and all of the Cr1–Fe1 pairs at 2.54 Å)", "energy_meV_per_magnetic_atom": 0}, {"order": "spins opposed in all of the Co1–Co2 pairs at 2.45 Å, none of the Co2–Cr1 pairs at 2.46 Å, none of the Co2–Fe1 pairs at 2.48 Å, all of the Co1–Cr1 pairs at 2.49 Å, all of the Cr2–Fe2 pairs at 2.52 Å and all of the Cr1–Fe1 pairs at 2.54 Å", "energy_meV_per_magnetic_atom": 82}, {"order": "spins opposed in all of the Co1–Co2 pairs at 2.45 Å, all of the Co2–Cr1 pairs at 2.46 Å, all of the Co2–Fe1 pairs at 2.48 Å, all of the Co1–Cr1 pairs at 2.49 Å, all of the Cr2–Fe2 pairs at 2.52 Å and all of the Cr1–Fe1 pairs at 2.54 Å", "energy_meV_per_magnetic_atom": 82}]}, "measured": ["Measured on CoCrFeNi (phase not stated): saturation magnetisation 0.2 T (50 K).", "Measured on Fe0.25Co0.25Ni0.25Cr0.25 (alloy, Fm-3m): saturation moment per atom 0.24 μB (5 K, SQUID magnetometry)."], "structure": {"cell": {"a": 4.443, "b": 4.093, "c": 5.042, "beta": 89.91}, "sites": [["Cr", "1a", 0, 0, 0], ["Cr", "1b", 0.3129, 0.5, 0.5197], ["Fe", "1a", 0.4843, 0, 0.2682], ["Fe", "1b", 0.8267, 0.5, 0.2625], ["Co", "1a", 0.495, 0, 0.7639], ["Co", "1a", 0.9684, 0, 0.5139], ["Ni", "1b", 0.3308, 0.5, 0.0113], ["Ni", "1b", 0.8129, 0.5, 0.7633]], "relaxed_in": "r²SCAN", "starting_structure": "a calculated one from the Alexandria database"}, "ground_state": {"method": "r²SCAN", "program": "dft", "energy_above_hull_meV_per_atom": 219}, "notes_on_the_results": {"notes": ["By their coarse meshes of k-points, the list's energies can be several meV off.", "The polarisation is averaged over about 0.1 eV, and is negative since it favours the minority spin.", "Spins are opposed in all of the Co2–Cr1 pairs at 2.46 Å and in none of the Co2–Fe1 pairs at 2.48 Å.", "This is the lowest state found from 46 collinear starts. The list's distances and energies, per Cr or Fe or Co atom, are from rougher runs with fewer k-points, on the structure relaxed from parallel spins. Some spins of a parallel start turned over by themselves, so there is no relaxed parallel state to compare with. The list leaves out further states, from +90 up."]}}